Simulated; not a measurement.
{"formula": "BaClF", "space_group": "P4/nmm", "property": "a first look at the mean thermal expansion and, from orthorhombic up, each axis's", "method": {"name": "quasi-harmonic phonons in a learned potential, starting from the crystal as relaxed in r²SCAN", "program": "the learned potential PET-OMat", "settings": {"potential": "PET-OMat"}, "run_in": "PET-OMat", "by_quantity": ["Grüneisen parameter: PET-OMat, quasi-harmonic to first order, on a structure that the potential relaxed and DFT didn't, at 300 K", "heat capacity: PET-OMat, quasi-harmonic to first order, at constant pressure, on a structure that the potential relaxed and DFT didn't, at 300 K", "linear thermal expansion: PET-OMat, quasi-harmonic to first order, on a structure that the potential relaxed and DFT didn't, at 300 K; a mean over directions"], "in_general": "The potential, not DFT, relaxes the crystal, whose phonons are calculated with it pulled and pushed. Grüneisen's relation gives the expansion, at the volume of 0 K. A potential's phonons can change erratically with strain. Which axis expands most is often wrong. The potential gives the forces and stresses. Our own scripts relax the crystal and take its compliance and force constants by finite differences, phonopy interpolates those, and the scripts sum over the modes.", "caveats": ["This first-order formula was chosen here over the full quasi-harmonic one because it matched measured expansions better, and this crystal may have been among those compared."]}, "caution": "Some of these results are doubtful; see the notes after them.", "structure": {"origin_choice": 2, "cell": {"a": 4.405, "c": 7.242}, "sites": [["Ba", "2c", 0.25, 0.25, 0.2039], ["Cl", "2c", 0.25, 0.25, 0.6495], ["F", "2a", 0.75, 0.25, 0]], "relaxed_in": "r²SCAN", "starting_structure": "a measured one from the Crystallography Open Database"}, "values": {"mean_linear_thermal_expansion_at_300_K_by_a_learned_potential_in_10⁻⁶/K": 26.6, "mean_linear_thermal_expansion_from_300_to_1000_K_by_a_learned_potential_in_10⁻⁶/K": null, "mean_Grüneisen_parameter_at_300_K_by_a_learned_potential": 1.82, "thermal_pressure_coefficient_at_300_K_by_a_learned_potential_in_MPa/K": 2.93, "Reuss_bulk_modulus_at_300_K_by_a_learned_potential_in_GPa": null, "heat_capacity_at_constant_pressure_at_300_K_by_a_learned_potential_in_J/(K·mol_of_atoms)": 24.8, "thermal_expansion_along_a_at_300_K_by_a_learned_potential_in_10⁻⁶/K": 30.2, "thermal_expansion_along_b_at_300_K_by_a_learned_potential_in_10⁻⁶/K": 30.2, "thermal_expansion_along_c_at_300_K_by_a_learned_potential_in_10⁻⁶/K": 19.5}, "notes_on_the_results": {"notes": ["Thermal expansion, quasi-harmonic to first order, in the learned potential PET-OMat, which learned PBE. The potential itself relaxed the crystal, to 24.33 Å³ per atom, and every value here is for that structure, which DFT didn't relax. The phonons are on a dense mesh, with the crystal pulled and pushed a little. The axes are those of its cell in P4/nmm, with a = 4.45 and c = 7.36 Å. The values along them are very unsure: the length of our pulls alone can part two equivalent directions by 10 × 10⁻⁶/K, as it did when hcp Zr was treated as orthorhombic. It leaves out electrons, spins, defects, melting and other changes of phase, and any anharmonicity beyond the modes' shift with strain.", "At 300 K the mean linear coefficient is 26.6 × 10⁻⁶/K: 30.2 across c and 19.5 along c. The mean coefficient is 20.2 at 100 K, 25.4 at 200 K, 27.1 at 400 K and 27.3 at 500 K. By 700 K its length along an axis has changed by over 1.7%, beyond which this first-order theory isn't trusted. At face value, and if the crystal stays solid, it gives an average of 27.4 from 300 to 1000 K, which isn't counted as a result. The modes and the stiffness are kept as at 0 K, so a real crystal's coefficient usually rises further when hot.", "At 300 K the coefficient is the mean Grüneisen parameter, 1.82, times the heat capacity, 1.61 J/(K cm³), over three times the bulk modulus, 36.7 GPa by Reuss's bound, all at the volume that zero-point motion gives at 0 K. The first two multiply to the thermal pressure coefficient, by which the pressure rises at fixed volume: 2.93 MPa/K.", "The lowest third of the modes, at 77 cm⁻¹ on average and with 66% of their kinetic energy on Ba, have a Grüneisen parameter of 1.80, and add 9.1 × 10⁻⁶/K to the mean coefficient. For the middle third (127 cm⁻¹, 65% on Cl) those are 2.24 and 11.1, and for the highest (226 cm⁻¹, 92% on F) 1.39 and 6.4.", "If the cell were held, the thermal pressure would grow by 3.04 across c and 2.72 along c, in MPa/K. The compliances that turn that into strain, at the volume of 0 K, are S₁₁ + S₁₂ = 18.7, S₁₃ = −9.79 and S₃₃ = 29.1 per TPa.", "Zero-point motion changes the static crystal's volume by +0.78%, and warming to 300 K by a further +1.80%. The bulk modulus, 40.5 GPa in the static crystal, changes far more steeply with that than a crystal's usually does. So the 28.1 GPa that it comes to when warm isn't counted as a result, and the coefficients, which are divided by it, are less sure. The heat capacity at 300 K is 23.8 J/(K·mol of atoms) at constant volume, and 24.8 at constant pressure."], "on_the_method": {"caveats": ["The phonons are on a dense mesh, with the crystal pulled and pushed a little. The axes are those of its cell in P4/nmm, with a = 4.45 and c = 7.36 Å. The values along them are very unsure: the length of our pulls alone can part two equivalent directions by 10 × 10⁻⁶/K, as it did when hcp Zr was treated as orthorhombic. It leaves out electrons, spins, defects, melting and other changes of phase, and any anharmonicity beyond the modes' shift with strain."]}}, "run_times": {"this_calculation": ["The learned potential PET-OMat, relaxation (6 atoms): 10 s on 4 vCPUs (AMD EPYC).", "The learned potential PET-OMat, relaxation, and quasi-harmonic phonons in supercells (6-atom unit cell): 98 s on 4 vCPUs (AMD EPYC).", "Together these used 7.2 vCPU-minutes."]}}